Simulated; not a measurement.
{"formula": "Mg3Cd", "space_group": "P6_3/mmc", "property": "Bader charges", "method": {"name": "r²SCAN, with Bader's analysis of the density", "program": "our DFT code", "known_error": "In our tests on over 100 crystals, our DFT code's and VASP's mean charges of an element differed by 0.01 e in the median, and by about 0.3 e at most, in perchlorates, where our DFT code's match a calculation with all the electrons."}, "notes": ["A Bader charge is not an oxidation state: in a salt it's usually smaller, and in an alloy it also counts how the atoms share the space.", "Our own script averages the atoms' charges, and gives any maximum of the density on a bond between two like atoms of a non-metal or metalloid to those atoms.", "Electrons between the atoms, as in an electride, count as an atom's unless the density has a maximum there."], "structure": {"cell": {"a": 6.295, "c": 4.978}, "sites": [["Mg", "6h", 0.8314, 0.6628, 0.25], ["Cd", "2c", "1/3", "2/3", 0.25]], "relaxed_in": "r²SCAN", "starting_structure": "a calculated one from the Materials Project"}, "values": {"mean_charges_e": {"Mg": 1.21, "Cd": -3.63}, "mean_basin_volumes_Å3": {"Mg": 10.0, "Cd": 55.3}}, "ground_state": {"method": "r²SCAN", "program": "our DFT code", "energy_above_hull_meV_per_atom": 0, "magnetic_order": "none"}, "run_times": {"this_property": ["Our DFT code, r²SCAN single point with Bader charges (8 atoms, 640 k-points): 16 s on 4 vCPUs (AMD EPYC)."]}}